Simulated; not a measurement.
{"formula": "Sc6ZnSb2", "space_group": "P-62m", "property": "optical response and colour of a metal", "method": {"name": "r²SCAN", "program": "dft", "known_error": "In our tests on 21 metals, its reflectance near 633 nm missed the measured one by 4 percentage points in the median, but by 19 to 28 in copper, TiN and AuAl₂, and in an earlier test by 38 in VN."}, "notes": ["The spectrum is that of independent particles, without local fields or spin–orbit coupling. The free electrons' damping isn't calculated, but taken as 0.1 eV. The transitions between bands are smeared by 0.1 eV, and their lifetimes, which would smooth peaks and dips, are left out.", "A reflectance is a flat surface's at normal incidence, and the colour is that of its mirror reflection in daylight. They and ε are means over polarisations. The film is free-standing and has that mean ε, and the sunlight is AM1.5G. The sphere is far smaller than the wavelength, and a value for a range is a mean over photon energy. The dip is the lowest clear local minimum from 390 to 750 nm, and its place is only rough.", "These are the figures of the magnetic order that is given, and can change much with that order. The plasma energy and colour can be far off if the moments are false.", "The lowest plasmon is taken as the first energy at which ε₁ rises through zero with an ε₂ under 2, or under 5 if that zero is sharp. The strongest peak of energy loss can lie far higher. Over 8 eV ε₁ often grazes zero, so the plasmon can be many eV wide, and another zero could have counted. Its energy hasn't been tested against measurement.", "The remaining notes are on the crystal's structure and ground state.", "r²SCAN can give a metal moments that are too large, or that the real one lacks, and can choose the wrong order."], "values": {"unscreened_plasma_energy_of_free_electrons_eV": 1.67, "least_unscreened_plasma_energy_over_polarisations_eV": 1.36, "polarisation_of_plasmon_and_onset": "along c", "lowest_plasmon_eV": 14.51, "interband_onset_eV": null, "reflectance_percent": {"450 nm": 35, "550 nm": 41, "633 nm": 46, "650 nm": 47}, "permittivity_at_633_nm": {"ε1": 0.74, "ε2": 13}, "dip_in_reflectance": {"wavelength_nm": 460, "reflectance_percent": 35}, "interband_ε2": {"0.5 eV": 24, "0.75 eV": 21, "1 eV": 24, "1.25 eV": 20, "1.5 eV": 25, "2 eV": 13, "3 eV": 10, "5 eV": 7.0}, "colour_CIELAB": {"L*": 70, "a*": 4, "b*": 7, "C*": 8}, "sunlight_absorbed_by_an_opaque_piece_percent": 53, "daylight_through_a_10_nm_film_percent": 38, "width_of_hyperbolic_range_eV": 0.0, "absorption_of_a_small_sphere_in_water_um2_per_um3": {"400 to 700 nm": 18, "700 to 1350 nm": 5.4}, "mean_interband_ε2_from_800_to_2500_nm": 22}, "structure": {"cell": {"a": 7.624, "c": 4.086}, "sites": [["Sc", "3f", 0.4059, 0, 0], ["Sc", "3g", 0.7598, 0, 0.5], ["Zn", "1a", 0, 0, 0], ["Sb", "2d", "1/3", "2/3", 0.5]], "relaxed_in": "r²SCAN", "starting_structure": "a calculated one from the Alexandria database"}, "ground_state": {"method": "r²SCAN", "program": "dft", "energy_above_hull_meV_per_atom": 22, "magnetic_order": "ferromagnetic"}, "notes_on_the_results": {"notes": ["The free electrons' plasma energy is 1.67 eV (1.4 across c and 2.2 along c). The plasmon is given for light polarised along c, where the crystal conducts best. That polarisation's ε₁ first rises through zero at 0.56 eV, but with an ε₂ of 27 that is too damped to count as a plasmon. The lowest zero that is sharp, or has little loss, is the plasmon at 14.51 eV.", "Up to 8 eV, the mean ε₂ of the transitions between bands has a local peak of 11 at 3.7 eV. For light polarised along c, the ε₂ of the transitions between bands is already over 1 at 0.3 eV, the lowest energy that is looked at, so no onset is given. A clear window, in which it stays under 1 just above the plasmon, is looked for only where the plasmon lies under 5 eV.", "At 633 nm, depending on the polarisation, it reflects 48% across c and 41% along c, a contrast of 7 points.", "The absorption of a small sphere of it in water has no strong, clear peak between 0.5 and 5 eV, but rises to 58 μm² per μm³ by 5 eV. The sphere's plasmon needs ε₁ near −3.5 and a small ε₂.", "From 4.36 eV to 4.86 eV, ε₁ is negative for one polarisation and positive for another, and that is the widest of several such stretches. But to count as hyperbolic it has to be larger in size than ε₂ in both, and no such range is 0.05 eV wide. Within that stretch it comes nearest at 4.52 eV, where ε is −0.47 + 7.9i across c and 0.46 + 7.3i along c."]}, "run_times": {"this_property": ["r²SCAN single point with independent-particle optics (9 atoms, 576 k-points, 146 bands, k·p interpolation between the k-points, spin-polarised): 3.5 min on 4 vCPUs (AMD EPYC)."]}}